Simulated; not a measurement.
{"material": "Mo₀.₇₅W₀.₂₅Se₂ on WSe₂", "family": "stacked monolayers of transition-metal dichalcogenides", "design": {"first": "WSe2", "second": "Mo0.75W0.25Se2"}, "what": "The band offsets of one monolayer on another. The barrier for an electron is the second sheet's conduction edge less the first's, and for a hole the first's valence edge less the second's. Where a sheet's two faces are of different elements, the one named last faces the other sheet. A polar sheet's free structure may be given either way up. No sheet's stability was tested. Structures are Cartesian, in Å.", "method": "Each free sheet is relaxed in r²SCAN+rVV10 within its structure type, after a rough relaxation in PBEsol. Its band edges against the vacuum are HSE06's, with r²SCAN's shift by spin–orbit coupling. A slightly strained common cell, relaxed in r²SCAN+rVV10, adds the dipole that joining makes. It stands for a twisted or incommensurate stack, on which the spacing and binding depend. The sheets' mixing of states and screening of each other are left out, as are excitons, and an alloy is one ordered cell. All is in VASP, without spin polarisation.", "check_against_measurements": {"summary": "Five measured barriers for electrons, all between dichalcogenides of Mo, W or Pt, were missed by 0.07 eV on average, and the difference between two that share a sheet by 0.13 eV, against 0.29 for predicting no change. Three are differences of excitons' energies that neglect their binding, so are probably too small (Baranowski 2017, Catanzaro 2023, Zhao 2024), one is converted from a valence offset (Li 2021, with Goryca 2019's gaps), and the only one from tunnelling spectra was missed by 0.26 eV (Zhang 2025). No polar sheet, no sheet of Zr, Hf or Pd, and no gap or binding energy was checked.", "properties": {"barrier for electrons": {"bar": "missed, with only five measured junctions and four independent changes, where it asks for six of each (their error in a change was 0.13 eV, against 0.29 for predicting none)", "least_change_taken_as_resolved": "0.3 eV"}}, "failed": {"barrier for holes": "an error in a change of 1.12 eV, against a bar of 0.35 and 1.07 for predicting no change, mostly through three doubtful measurements among nine"}}, "caution": "Some of these results are doubtful; see the notes after them.", "first": {"name": "WSe2", "formula": "WSe2", "structure_type": "trigonal prisms, like MoS₂", "edges_against_the_facing_vacuum_eV": {"r2SCAN": {"valence": -5.308, "conduction": -3.622}, "HSE06": {"valence": -5.493, "conduction": -3.472}, "HSE06_with_spin_orbit_shift": {"valence": -5.248, "conduction": -3.527}}, "edges_in_this_cell's_zone": ["K", "K"], "gap_eV": 1.72, "least_direct_gap_eV": 1.72, "vacuum_rise_from_far_to_facing_side_eV": -0.0, "before_relaxing": {"symbols": ["Se", "W", "Se"], "cell": [[3.3667, 0.0, 0.0], [-1.68335, 2.915648, 0.0], [0.0, 0.0, 17.362545]], "positions": [[-0.0, 1.943765, 7.0], [0.0, 0.0, 8.681272], [-0.0, 1.943765, 10.362545]]}, "relaxed": {"symbols": ["Se", "W", "Se"], "cell": [[3.304491, 0.0, 0.0], [-1.652245, 2.861773, 0.0], [0.0, 0.0, 17.333978]], "positions": [[-0.0, 1.907849, 7.0], [-0.0, 0.0, 8.666989], [-0.0, 1.907849, 10.333978]]}}, "second": {"name": "Mo0.75W0.25Se2", "formula": "Mo3WSe8", "structure_type": "trigonal prisms, with the metals ordered in a 2×2 cell", "edges_against_the_facing_vacuum_eV": {"r2SCAN": {"valence": -5.492, "conduction": -3.923}, "HSE06": {"valence": -5.688, "conduction": -3.773}, "HSE06_with_spin_orbit_shift": {"valence": -5.556, "conduction": -3.78}}, "edges_in_this_cell's_zone": ["K", "K"], "gap_eV": 1.776, "least_direct_gap_eV": 1.776, "vacuum_rise_from_far_to_facing_side_eV": -0.0, "before_relaxing": {"symbols": ["Se", "Mo", "Se", "Se", "Mo", "Se", "Se", "Mo", "Se", "Se", "W", "Se"], "cell": [[6.7072, 0.0, 0.0], [-3.3536, 5.808606, 0.0], [0.0, 0.0, 17.349461]], "positions": [[-0.0, 1.936202, 7.0], [0.0, 0.0, 8.674731], [-0.0, 1.936202, 10.349461], [-1.6768, 4.840505, 7.0], [-1.6768, 2.904303, 8.674731], [-1.6768, 4.840505, 10.349461], [3.3536, 1.936202, 7.0], [3.3536, 0.0, 8.674731], [3.3536, 1.936202, 10.349461], [1.6768, 4.840505, 7.0], [1.6768, 2.904303, 8.674731], [1.6768, 4.840505, 10.349461]]}, "relaxed": {"symbols": ["Se", "Mo", "Se", "Se", "Mo", "Se", "Se", "Mo", "Se", "Se", "W", "Se"], "cell": [[6.615529, 0.0, 0.0], [-3.307764, 5.729216, 0.0], [0.0, 0.0, 17.323961]], "positions": [[0.001049, 1.910344, 7.00189], [-3.303195, 5.726578, 8.661981], [0.001049, 1.910344, 10.322072], [-1.653882, 4.774347, 7.0], [-1.653882, 2.869885, 8.661981], [-1.653882, 4.774347, 10.323961], [3.306716, 1.910344, 7.00189], [-0.00457, 5.726578, 8.661981], [3.306716, 1.910344, 10.322072], [1.653882, 4.773136, 7.00189], [1.653882, 2.864608, 8.661981], [1.653882, 4.773136, 10.322072]]}}, "alignment": "type II, with electrons in Mo₀.₇₅W₀.₂₅Se₂ and holes in WSe₂, 1.50 eV apart", "barriers_from_first_into_second_eV": {"electron": -0.216, "hole": 0.272}, "stack": {"principal_strains": [[-0.019, -0.019], [0.0201, 0.0201]], "spacing_A": 3.538, "rigid_binding_meV_per_A2": 17.43, "rise_of_second_sheet_by_the_dipole_eV": 0.037, "before_relaxing": {"symbols": ["Se", "W", "Se", "Se", "W", "Se", "Se", "W", "Se", "Se", "W", "Se", "Se", "W", "Se", "Se", "W", "Se", "Se", "W", "Se", "Se", "W", "Se", "Se", "W", "Se", "Se", "W", "Se", "Se", "W", "Se", "Se", "W", "Se", "Se", "W", "Se", "Se", "Mo", "Se", "Se", "Mo", "Se", "Se", "Mo", "Se", "Se", "W", "Se", "Se", "Mo", "Se", "Se", "Mo", "Se", "Se", "Mo", "Se", "Se", "W", "Se", "Se", "Mo", "Se", "Se", "Mo", "Se", "Se", "Mo", "Se", "Se", "W", "Se"], "cell": [[11.688696, 0.0, 0.0], [5.844348, 10.122708, 0.0], [0.0, 0.0, 23.933939]], "positions": [[10.340001, 8.046255, 7.0], [8.991305, 9.344038, 8.666989], [10.340001, 8.046255, 10.333978], [13.486958, 7.267585, 7.0], [12.138262, 8.565369, 8.666989], [13.486958, 7.267585, 10.333978], [4.945218, 6.488916, 7.0], [15.285218, 7.786699, 8.666989], [4.945218, 6.488916, 10.333978], [8.092175, 5.710246, 7.0], [6.743479, 7.008029, 8.666989], [8.092175, 5.710246, 10.333978], [11.239132, 4.931576, 7.0], [9.890435, 6.229359, 8.666989], [11.239132, 4.931576, 10.333978], [2.697392, 4.152906, 7.0], [13.037392, 5.450689, 8.666989], [2.697392, 4.152906, 10.333978], [5.844349, 3.374236, 7.0], [4.495653, 4.672019, 8.666989], [5.844349, 3.374236, 10.333978], [8.991305, 2.595566, 7.0], [7.642609, 3.893349, 8.666989], [8.991305, 2.595566, 10.333978], [12.138262, 1.816896, 7.0], [10.789566, 3.114679, 8.666989], [12.138262, 1.816896, 10.333978], [3.596522, 1.038227, 7.0], [2.247826, 2.33601, 8.666989], [3.596522, 1.038227, 10.333978], [6.743479, 0.259557, 7.0], [5.394783, 1.55734, 8.666989], [6.743479, 0.259557, 10.333978], [15.734784, 9.603595, 7.0], [8.54174, 0.77867, 8.666989], [15.734784, 9.603595, 10.333978], [7.193045, 8.824925, 7.0], [0.0, 0.0, 8.666989], [7.193045, 8.824925, 10.333978], [11.023403, 5.231354, 16.932049], [11.996005, 0.174661, 15.271958], [11.023403, 5.231354, 13.611867], [11.024638, 1.857118, 16.933939], [11.996005, 3.539574, 15.271958], [11.024638, 1.857118, 13.609978], [8.103082, 6.917403, 16.932049], [9.081905, 1.857117, 15.271958], [8.103082, 6.917403, 13.611867], [8.103082, 3.545305, 16.932049], [9.076523, 5.231354, 15.271958], [8.103082, 3.545305, 13.611867], [5.179055, 1.857118, 16.932049], [11.996006, 6.923133, 15.271958], [5.179055, 1.857118, 13.611867], [11.024638, 8.60559, 16.933939], [11.996005, 10.288046, 15.271958], [11.024638, 8.60559, 13.609978], [2.258734, 3.543166, 16.932049], [9.081906, 8.60559, 15.271958], [2.258734, 3.543166, 13.611867], [2.258734, 0.171069, 16.932049], [3.232175, 1.857118, 15.271958], [2.258734, 0.171069, 13.611867], [16.867751, 8.60559, 16.932049], [6.151657, 3.548897, 15.271958], [16.867751, 8.60559, 13.611867], [5.18029, 5.231354, 16.933939], [6.151657, 6.91381, 15.271958], [5.18029, 5.231354, 13.609978], [13.94743, 10.291639, 16.932049], [3.237557, 5.231353, 15.271958], [13.94743, 10.291639, 13.611867], [13.947431, 6.919541, 16.932049], [14.920871, 8.60559, 15.271958], [13.947431, 6.919541, 13.611867]]}, "relaxed": {"symbols": ["Se", "W", "Se", "Se", "W", "Se", "Se", "W", "Se", "Se", "W", "Se", "Se", "W", "Se", "Se", "W", "Se", "Se", "W", "Se", "Se", "W", "Se", "Se", "W", "Se", "Se", "W", "Se", "Se", "W", "Se", "Se", "W", "Se", "Se", "W", "Se", "Se", "Mo", "Se", "Se", "Mo", "Se", "Se", "Mo", "Se", "Se", "W", "Se", "Se", "Mo", "Se", "Se", "Mo", "Se", "Se", "Mo", "Se", "Se", "W", "Se", "Se", "Mo", "Se", "Se", "Mo", "Se", "Se", "Mo", "Se", "Se", "W", "Se"], "cell": [[11.688696, 0.0, 0.0], [5.844348, 10.122708, 0.0], [0.0, 0.0, 24.200654]], "positions": [[10.339619, 8.046273, 7.000764], [8.990295, 9.344263, 8.691998], [10.336998, 8.043935, 10.380623], [13.486802, 7.26793, 7.000285], [12.136118, 8.565786, 8.690256], [13.483761, 7.269923, 10.377544], [4.945626, 6.48906, 7.001453], [15.285082, 7.787946, 8.691053], [4.944712, 6.491013, 10.383462], [8.091949, 5.709947, 7.00154], [6.743646, 7.008052, 8.692441], [8.09302, 5.706332, 10.383213], [11.239013, 4.931413, 7.0], [9.890147, 6.228426, 8.689962], [11.240756, 4.928775, 10.375836], [2.698002, 4.153029, 7.000823], [13.037658, 5.451527, 8.688525], [2.700021, 4.156676, 10.378715], [5.844588, 3.374222, 7.001445], [4.497824, 4.672993, 8.691381], [5.845487, 3.374823, 10.386713], [8.99104, 2.595132, 7.00143], [7.642757, 3.89175, 8.692084], [8.992673, 2.592988, 10.384234], [12.138624, 1.816399, 7.001308], [10.790348, 3.112578, 8.689947], [12.142141, 1.817381, 10.382122], [3.596761, 1.03836, 7.001645], [2.249007, 2.336229, 8.691044], [3.597634, 1.039685, 10.385153], [6.743218, 0.259757, 7.001651], [5.394555, 1.5585, 8.69239], [6.74035, 0.259603, 10.384878], [15.734929, 9.603734, 7.001725], [8.54117, 0.778174, 8.692082], [15.73282, 9.60496, 10.38489], [7.192941, 8.824872, 7.001895], [0.000206, -0.000471, 8.693421], [7.192973, 8.823978, 10.38544], [11.020772, 5.231737, 17.1988], [0.306363, 0.175565, 15.55812], [11.0194, 5.234176, 13.927439], [11.024494, 1.856938, 17.200392], [11.994306, 3.53793, 15.560905], [11.020358, 1.857656, 13.917754], [8.103817, 6.916182, 17.197562], [9.082394, 1.857899, 15.559672], [8.104596, 6.918324, 13.919975], [8.104191, 3.546962, 17.19767], [9.075247, 5.232437, 15.560365], [8.101234, 3.548838, 13.918258], [5.177097, 1.857071, 17.197596], [11.996221, 6.925023, 15.561405], [5.178338, 1.856118, 13.917122], [11.024824, 8.605377, 17.200654], [6.152263, 0.165079, 15.560077], [11.028924, 8.609017, 13.91952], [2.259662, 3.541076, 17.198174], [9.083496, 8.606361, 15.559069], [2.257345, 3.537666, 13.923607], [2.258716, 0.173012, 17.197346], [3.232694, 1.856025, 15.559358], [2.259511, 0.17333, 13.918384], [5.177511, 8.605333, 17.197182], [6.150503, 3.549467, 15.559892], [5.178092, 8.604187, 13.917926], [5.179431, 5.231955, 17.200422], [6.15084, 6.912456, 15.558437], [5.180364, 5.227338, 13.91633], [8.10346, 0.167654, 17.197674], [3.239177, 5.229576, 15.560671], [8.105494, 0.168405, 13.918651], [13.948621, 6.9213, 17.198131], [14.922463, 8.606052, 15.559171], [13.951696, 6.918358, 13.925569]]}}, "notes_on_the_results": {"warnings": ["One barrier is too near zero for this method to settle the type of alignment."]}, "run_times": ["r²SCAN+rVV10 relaxation of a free sheet in VASP, on 10×10 k-points (3 atoms): 314 s on 16 vCPUs (Intel Xeon).", "r²SCAN and HSE06 bands of a free sheet in VASP, on 18×18 k-points (3 atoms): 209 s on 16 vCPUs (Intel Xeon).", "r²SCAN bands of a free sheet with spin–orbit coupling in VASP, on 36×36 k-points (3 atoms): 575 s on 16 vCPUs (AMD EPYC).", "r²SCAN+rVV10 relaxation of a free sheet in VASP, on 5×5 k-points (12 atoms): 1,054 s on 16 vCPUs (AMD EPYC).", "r²SCAN and HSE06 bands of a free sheet in VASP, on 6×6 k-points (12 atoms): 244 s on 60 vCPUs (AMD EPYC).", "r²SCAN bands of a free sheet with spin–orbit coupling in VASP, on 6×6 k-points (12 atoms): 216 s on 60 vCPUs (AMD EPYC).", "r²SCAN+rVV10 search for the stack's spacing in VASP, on 2×2 k-points (75 atoms): 997 s on 60 vCPUs (Intel Xeon).", "r²SCAN+rVV10 relaxation of the stack in VASP, on 2×2 k-points (75 atoms): 906 s on 60 vCPUs (Intel Xeon).", "r²SCAN+rVV10 energy and dipole of the stack in VASP, on 2×2 k-points (75 atoms): 431 s on 60 vCPUs (Intel Xeon).", "r²SCAN+rVV10 energy and dipole of the stack's lower sheet in VASP, on 2×2 k-points (39 atoms): 820 s on 60 vCPUs (AMD EPYC).", "r²SCAN+rVV10 energy and dipole of the stack's upper sheet in VASP, on 2×2 k-points (36 atoms): 640 s on 60 vCPUs (AMD EPYC)."]}